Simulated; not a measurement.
{"formula": "MgHgS2", "space_group": "I-42d", "property": "large polarons", "method": {"name": "r²SCAN, by Fröhlich's model and Feynman's solution of it, from the band masses, the Born charges and the vibrations at Γ", "program": "dft", "known_error": "In our tests on six simple semiconductors and halides, the electrons' coupling lay within 20% of the value that follows from measurements in five (listed by Devreese, arXiv:cond-mat/0004497) and was half of it in CuCl (whose measured phonon we took from memory), and holes, edges of d or f bands and compounds of Pb, Bi or Po weren't tested."}, "notes": ["Spin–orbit coupling is left out. Where an edge is made of the levels of Hg, other than s levels, it can change that carrier's mass severalfold, and the other values change with the mass.", "Masses are in electron masses, at the polar phonons' energy from each band edge, and α is the Fröhlich coupling. The model leaves out short-range forces, which can trap a carrier whatever its α.", "The remaining notes are on the crystal's structure and ground state.", "The gap in r²SCAN is typically 20 to 30% too narrow, by our tests."], "structure": {"cell": {"a": 5.772, "c": 11.639}, "sites": [["Mg", "4a", 0, 0, 0], ["Hg", "4b", 0, 0, 0.5], ["S", "8d", 0.2316, 0.25, 0.125]], "relaxed_in": "r²SCAN", "starting_structure": "a calculated one from the Alexandria database"}, "values": {"electron_frohlich_coupling": 1.08, "electron_polaron_binding_meV": 29, "electron_polaron_mass_m_e": 0.26, "hole_frohlich_coupling": 2.27, "hole_polaron_binding_meV": 63, "hole_polaron_mass_m_e": 1.7, "mean_longitudinal_polar_phonon_meV": 26}, "ground_state": {"method": "r²SCAN", "program": "dft", "energy_above_hull_meV_per_atom": 36, "magnetic_order": "none"}, "notes_on_the_results": {"notes": ["ε∞ is 5.51 and ε₀ is 11.9, and 1/ε∞ − 1/ε₀, as a mean over directions, is 0.0970. The longitudinal polar modes that screen most lie between 8 and 48 meV. One mean stands for them only roughly.", "Electrons, at Γ: the conductivity mass is 0.22, and α uses ⟨√m⟩² = 0.21. Summed over the polar modes, α is 1.08, and with a mean phonon of 26 meV the length √(ħ/2mω) is 26.1 Å. The polaron is bound by 29.0 meV, and its mass is 0.26.", "Holes, at Γ: the conductivity mass is 1.0, and α uses ⟨√m⟩² = 0.96. Summed over the polar modes, α is 2.27, and with a mean phonon of 27 meV the length √(ħ/2mω) is 12.1 Å. The polaron is bound by 62.6 meV, and its mass is 1.7. With the band's anisotropy, the coupling adds to the polaron's mass, to first order, as α = 2.60 would in a round band. By direction and band, the masses run from about 0.25 to 1.6 or more, so one mass stands for them only roughly. The band is no ellipsoid, and by a rough estimate its warping could change the polaron's mass by a tenth to a fifth.", "Each band within 0.12 eV of an edge is calculated out to 0.4 Å⁻¹ from it, and interpolated smoothly between the calculated directions. The conductivity mass is from the carriers' mean squared speed in those bands, by Boltzmann's weights. Their kT is set to two fifths of the phonons' energy, so that a parabolic band's current would be carried at that energy.", "For the coupling and the range of masses, a band is taken as a parabola in each direction, which understates α and the polaron's mass where it flattens further out. Where it doesn't reach the phonons' energy, the parabola is fitted where it comes nearest to that, and is rough. In the coupling, a split-off band counts by its Boltzmann factor at 300 K, or is left out if it's over 0.04 eV away and flat in some direction. A polaron's mass is the conductivity mass times the factor that Feynman's whole solution gives for the ellipsoid that best fits its band."]}, "run_times": {"this_property": ["r²SCAN DFPT Γ-point phonons, permittivity and Born charges with their ground state (8 atoms, 75 k-points, further k-points of its own for the field's response): 22 s on 16 vCPUs (AMD EPYC).", "r²SCAN single point with band energies (8 atoms, 75 k-points, bands at 49 k-points): 6 s on 4 vCPUs (AMD EPYC).", "Together these used 6.3 vCPU-minutes."]}}